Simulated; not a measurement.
{"material": "amorphous Hf₀.₈P₀.₂O₁.₈N₀.₂ on monolayer MoS₂", "family": "amorphous insulators on monolayer channels", "design": {"channel": "MoS2", "host": "Hf", "guest": "P", "share": 0.2, "nitrogen": 0.1}, "what": "one periodic stack of amorphous Hf₀.₈P₀.₂O₁.₈N₀.₂ and monolayer MoS₂, with two interfaces", "formula": "Hf30Mo12H8N8O72P8S24", "method": "A stack is periodic, with one perfect trigonal prismatic sheet of 12 formula units between the two faces of a film of the insulator. The film was melted and quenched alone by the learned potential PET-MAD, with every mass set to 25 u, and four hydrogens on each face, which extra anions balance (two H₂O in an oxide). Restraints kept it within 21 Å, the anions apart, and each hydrogen on an anion near its face. That potential, with D3's dispersion, laid the sheet on the film and set the stack's height. Then r²SCAN+rVV10 relaxed its atoms for up to about eight steps at Γ, and r²SCAN at one other k-point lined up the sheet and the film's middle by the potentials at their atoms. The insulator's edges are medians over 6 cells of the glass alone, which PET-MAD quenched and r²SCAN relaxed. They are from PBE0 with 1/ε∞ of exact exchange, in one snapshot of PET-MAD's zero-point and 300 K vibrations. The sheet is cut from the 2H crystal, as r²SCAN+rVV10 relaxes that. Its edges are the free sheet's in HSE06, each moved as spin–orbit coupling moves r²SCAN's. The code is our DFT code, but for the crystal, the spin–orbit shifts and the glass's ε∞, which are VASP's.", "check_against_measurements": {"summary": "This method failed its check, against 20 barriers for holes by photoemission on MoS₂ and WS₂ of one or more layers. A change of insulator was 1.31 eV off (root mean square), where 0.5 was allowed and predicting no change gives 1.28. The values were 1.0 eV off, and the worst, one each of TiO₂ and ZnO, 2.5 eV. Three changes of channel on silica were 0.95 eV off, against 0.57. Six conduction edges by internal photoemission were from 0.4 eV too low to 1.4 eV too high. These figures are from before hydrogen was tethered to the anions in the melt. The channel's gap, which the barrier for electrons subtracts, is unchecked, as are the density, the permittivity and the bonds.", "properties": {}}, "caveats": ["The barriers rest on the dipoles of the film's faces, which the potential and the assumed amount of hydrogen set, and the standard errors leave that out. The potential feels no long-range field, and nothing keeps a film unpolarised. So a stack's barriers are for the film's middle, between faces whose own can differ by 2 eV. An insulator that is grown on a sheet may meet it quite differently, and its screening of the sheet's gap isn't included.", "A stack has a gap if r²SCAN gives it over 0.3 eV at its one k-point. The others are averaged in, and the mean is unsound if they are the majority.", "By our own rule, a cell is partly crystallised if its cations' strongest Bragg peak is over half a perfect crystal's. Glassy ones have 0.15 to 0.4 of it, and some lie between.", "The hybrid's gaps of these glasses can miss those of real films by about 2 eV either way. Silica's is 9.9 eV against a measured 8.9 (Afanas'ev and Stesmans, 2000).", "The quick quench leaves defects in some films, such as molecules of water, or silicon with under four anions."], "against_photoemission": "This very pair wasn't compared. In the check's HfO₂ on multilayer MoS₂, the barrier for holes is 0.19 eV above the median of 2 series of measurements (whose values span 0.2 eV). Nitrogen moves the valence edge, and this design may miss by another amount.", "this_stack": {"electron_barrier_ev": 1.998, "hole_barrier_ev": 1.874, "r2scan_gap_at_one_k_point_ev": 2.14}, "mean_of_all_stacks": {"electron_barrier_ev": 2.247, "hole_barrier_ev": 1.617, "percent_with_a_gap": 81.25}, "partly_crystallised": false, "strongest_bragg_peak_of_the_cations": 0.269, "closest_pair_across_without_hydrogen": {"atoms": "S–O", "angstrom": 2.98}, "hydrogens_on_no_anion": 0, "oxygens_with_two_or_more_hydrogens": 0, "quench_ps": 14.1, "structure_from_learned_potential": {"lattice_angstrom": [[11.0, 0.0, 0.0], [-5.5, 9.526, 0.0], [0.0, 0.0, 24.44]], "sites_fractional": [["Mo", 0.1555, 0.6581, 0.062], ["S", 0.822, 0.3265, 0.9967], ["S", 0.8233, 0.3266, 0.124], ["Mo", 0.3236, 0.9931, 0.061], ["S", 0.99, 0.6591, 0.9977], ["S", 0.9883, 0.6589, 0.1251], ["Mo", 0.1571, 0.1594, 0.0603], ["S", 0.8229, 0.8254, 0.997], ["S", 0.8218, 0.8256, 0.1242], ["Mo", 0.3227, 0.4924, 0.061], ["S", 0.9898, 0.1592, 0.9967], ["S", 0.99, 0.1613, 0.1225], ["Mo", 0.4896, 0.8259, 0.0617], ["S", 0.1569, 0.4939, 0.9972], ["S", 0.1545, 0.4903, 0.1245], ["Mo", 0.4902, 0.3261, 0.0608], ["S", 0.1564, 0.9917, 0.9974], ["S", 0.1563, 0.9932, 0.1243], ["Mo", 0.6562, 0.6589, 0.0606], ["S", 0.324, 0.3265, 0.997], ["S", 0.3231, 0.3257, 0.1243], ["Mo", 0.8222, 0.992, 0.0603], ["S", 0.4897, 0.66, 0.9976], ["S", 0.4901, 0.6589, 0.1247], ["Mo", 0.6565, 0.1601, 0.0607], ["S", 0.3218, 0.8239, 0.999], ["S", 0.3231, 0.8276, 0.1251], ["Mo", 0.8224, 0.4922, 0.0608], ["S", 0.4898, 0.1595, 0.9972], ["S", 0.4905, 0.1604, 0.1244], ["Mo", 0.9889, 0.8255, 0.061], ["S", 0.6564, 0.4925, 0.9972], ["S", 0.6562, 0.493, 0.1244], ["Mo", 0.9889, 0.327, 0.0598], ["S", 0.6549, 0.9924, 0.9974], ["S", 0.6574, 0.9941, 0.1245], ["Hf", 0.452, 0.6218, 0.3769], ["P", 0.3486, 0.2929, 0.3357], ["O", 0.1814, 0.7135, 0.7074], ["O", 0.6502, 0.7075, 0.7101], ["O", 0.2293, 0.2669, 0.6355], ["Hf", 0.2471, 0.6387, 0.5477], ["O", 0.1133, 0.7554, 0.3738], ["O", 0.2999, 0.657, 0.2211], ["Hf", 0.8633, 0.0492, 0.5389], ["Hf", 0.832, 0.8702, 0.6804], ["P", 0.6906, 0.5454, 0.4409], ["O", 0.447, 0.9887, 0.5631], ["Hf", 0.4217, 0.004, 0.4476], ["P", 0.535, 0.9202, 0.5449], ["O", 0.2474, 0.8081, 0.2833], ["O", 0.465, 0.7662, 0.5601], ["O", 0.5469, 0.9371, 0.4828], ["O", 0.8291, 0.5935, 0.3117], ["O", 0.3386, 0.6643, 0.3236], ["Hf", 0.0369, 0.6848, 0.648], ["O", 0.9545, 0.0179, 0.2353], ["N", 0.3693, 0.9754, 0.3663], ["Hf", 0.2263, 0.9411, 0.5605], ["Hf", 0.4902, 0.0833, 0.6472], ["O", 0.2077, 0.9792, 0.8077], ["O", 0.8951, 0.7214, 0.6935], ["N", 0.7171, 0.4268, 0.4125], ["O", 0.3648, 0.1373, 0.5985], ["O", 0.3193, 0.5245, 0.5925], ["N", 0.6338, 0.1499, 0.4049], ["Hf", 0.9053, 0.4397, 0.5425], ["O", 0.5364, 0.2239, 0.4796], ["O", 0.7962, 0.2951, 0.3267], ["O", 0.776, 0.0079, 0.7175], ["Hf", 0.9681, 0.4603, 0.7677], ["O", 0.6558, 0.4324, 0.7233], ["P", 0.2233, 0.8766, 0.336], ["O", 0.3369, 0.3158, 0.5122], ["O", 0.8649, 0.8281, 0.7915], ["O", 0.0369, 0.9699, 0.4302], ["O", 0.6815, 0.3216, 0.5741], ["O", 0.7906, 0.8572, 0.5045], ["Hf", 0.2198, 0.1082, 0.6729], ["O", 0.2106, 0.7688, 0.5933], ["O", 0.1275, 0.9184, 0.6344], ["O", 0.2905, 0.5499, 0.4299], ["O", 0.2718, 0.0389, 0.4823], ["O", 0.2369, 0.2413, 0.7532], ["Hf", 0.7967, 0.1122, 0.7945], ["O", 0.0748, 0.5174, 0.596], ["Hf", 0.773, 0.6325, 0.7651], ["O", 0.479, 0.2149, 0.8232], ["N", 0.1098, 0.4507, 0.5047], ["O", 0.378, 0.8171, 0.7713], ["Hf", 0.3983, 0.9913, 0.814], ["O", 0.4063, 0.4503, 0.3285], ["Hf", 0.563, 0.1538, 0.3253], ["O", 0.898, 0.0798, 0.3555], ["O", 0.8267, 0.6969, 0.4333], ["O", 0.4578, 0.2569, 0.3108], ["O", 0.6054, 0.0475, 0.8163], ["P", 0.6732, 0.2833, 0.444], ["Hf", 0.2232, 0.401, 0.7159], ["O", 0.9634, 0.5993, 0.4886], ["N", 0.0186, 0.4372, 0.4], ["O", 0.907, 0.2485, 0.5762], ["O", 0.4309, 0.8884, 0.6737], ["O", 0.9521, 0.0984, 0.8288], ["O", 0.1081, 0.2865, 0.4273], ["Hf", 0.5172, 0.6074, 0.6478], ["O", 0.572, 0.5477, 0.4104], ["O", 0.2061, 0.2177, 0.3067], ["O", 0.1543, 0.4753, 0.7723], ["Hf", 0.8543, 0.175, 0.6619], ["O", 0.0315, 0.0122, 0.7133], ["O", 0.867, 0.8415, 0.3393], ["O", 0.3615, 0.6423, 0.6952], ["O", 0.6895, 0.2131, 0.6621], ["O", 0.6718, 0.0035, 0.5757], ["O", 0.8965, 0.0279, 0.6225], ["O", 0.0733, 0.1579, 0.5316], ["O", 0.0245, 0.8452, 0.5312], ["N", 0.8709, 0.5831, 0.5941], ["O", 0.1555, 0.9549, 0.3119], ["O", 0.5647, 0.0463, 0.2655], ["Hf", 0.8674, 0.2155, 0.3972], ["O", 0.5811, 0.5072, 0.8088], ["Hf", 0.0453, 0.0049, 0.794], ["Hf", 0.9319, 0.4975, 0.3388], ["O", 0.8387, 0.0773, 0.457], ["O", 0.8693, 0.3157, 0.8329], ["P", 0.1333, 0.4375, 0.4408], ["O", 0.7994, 0.2967, 0.4772], ["N", 0.6575, 0.5232, 0.505], ["O", 0.328, 0.2443, 0.3957], ["O", 0.8714, 0.2619, 0.7382], ["O", 0.6152, 0.8047, 0.3927], ["N", 0.4079, 0.1425, 0.7081], ["O", 0.716, 0.7449, 0.6097], ["O", 0.4269, 0.4559, 0.7055], ["Hf", 0.1922, 0.1705, 0.4623], ["Hf", 0.8156, 0.896, 0.4172], ["Hf", 0.8075, 0.7001, 0.5472], ["O", 0.9025, 0.5826, 0.7988], ["O", 0.3717, 0.9283, 0.8889], ["P", 0.3382, 0.7646, 0.7131], ["Hf", 0.4604, 0.3205, 0.7553], ["O", 0.5642, 0.4608, 0.6168], ["O", 0.09, 0.5518, 0.2866], ["Hf", 0.058, 0.7864, 0.4553], ["Hf", 0.1336, 0.3371, 0.5831], ["Hf", 0.0191, 0.0298, 0.3078], ["O", 0.9195, 0.4933, 0.6893], ["P", 0.2471, 0.6613, 0.2755], ["O", 0.0575, 0.3278, 0.6645], ["O", 0.2513, 0.8059, 0.4853], ["Hf", 0.5077, 0.3405, 0.5479], ["Hf", 0.7316, 0.4275, 0.6478], ["H", 0.5518, 0.9818, 0.2367], ["H", 0.8593, 0.7499, 0.3309], ["H", 0.9684, 0.0723, 0.2026], ["H", 0.7284, 0.5474, 0.3104], ["H", 0.4488, 0.9263, 0.9063], ["H", 0.8739, 0.337, 0.8712], ["H", 0.5615, 0.2633, 0.8456], ["H", 0.5461, 0.5382, 0.8384]]}, "structure_after_r2scan": {"lattice_angstrom": [[11.0, 0.0, 0.0], [-5.5, 9.526, 0.0], [0.0, 0.0, 24.44]], "sites_fractional": [["Mo", 0.0808, 0.6165, 0.055], ["S", 0.7479, 0.2839, 0.99], ["S", 0.7476, 0.2838, 0.118], ["Mo", 0.2478, 0.9501, 0.0538], ["S", 0.915, 0.6167, 0.9904], ["S", 0.9136, 0.617, 0.1184], ["Mo", 0.0815, 0.1167, 0.0538], ["S", 0.748, 0.7837, 0.99], ["S", 0.7477, 0.783, 0.1179], ["Mo", 0.2477, 0.4501, 0.0543], ["S", 0.9144, 0.117, 0.9902], ["S", 0.9147, 0.117, 0.1175], ["Mo", 0.4134, 0.7828, 0.0546], ["S", 0.0812, 0.4508, 0.9905], ["S", 0.0812, 0.4497, 0.1186], ["Mo", 0.4144, 0.2834, 0.054], ["S", 0.0813, 0.9501, 0.9897], ["S", 0.0816, 0.9501, 0.1177], ["Mo", 0.581, 0.6169, 0.0537], ["S", 0.248, 0.2837, 0.9901], ["S", 0.2477, 0.2831, 0.118], ["Mo", 0.7479, 0.9497, 0.0542], ["S", 0.4137, 0.6169, 0.9901], ["S", 0.415, 0.6164, 0.118], ["Mo", 0.5809, 0.1172, 0.0541], ["S", 0.2456, 0.7812, 0.991], ["S", 0.2476, 0.7847, 0.1184], ["Mo", 0.7477, 0.4503, 0.0541], ["S", 0.4145, 0.1172, 0.99], ["S", 0.4143, 0.1167, 0.118], ["Mo", 0.9146, 0.7836, 0.0539], ["S", 0.581, 0.4501, 0.9899], ["S", 0.5809, 0.4504, 0.1178], ["Mo", 0.9146, 0.284, 0.0541], ["S", 0.5814, 0.95, 0.9909], ["S", 0.5809, 0.9501, 0.1181], ["Hf", 0.4685, 0.6271, 0.3743], ["P", 0.3628, 0.2979, 0.3372], ["O", 0.2115, 0.7405, 0.7077], ["O", 0.6824, 0.7332, 0.7145], ["O", 0.2776, 0.2905, 0.6331], ["Hf", 0.2776, 0.6516, 0.5515], ["O", 0.1224, 0.7611, 0.3762], ["O", 0.2798, 0.6504, 0.2196], ["Hf", 0.8813, 0.0539, 0.5435], ["Hf", 0.8694, 0.8941, 0.6865], ["P", 0.7024, 0.5515, 0.4441], ["O", 0.4627, 0.0, 0.5575], ["Hf", 0.436, 0.0097, 0.453], ["P", 0.5552, 0.9322, 0.5455], ["O", 0.2584, 0.8124, 0.2871], ["O", 0.4945, 0.786, 0.5692], ["O", 0.5576, 0.9278, 0.4833], ["O", 0.8378, 0.5991, 0.3135], ["O", 0.3582, 0.6688, 0.3188], ["Hf", 0.0599, 0.6948, 0.6491], ["O", 0.968, 0.0246, 0.238], ["N", 0.3804, 0.9788, 0.3713], ["Hf", 0.2378, 0.9445, 0.5619], ["Hf", 0.5343, 0.1189, 0.638], ["O", 0.257, 0.0152, 0.8038], ["O", 0.9189, 0.7312, 0.6929], ["N", 0.7323, 0.4334, 0.4164], ["O", 0.371, 0.1388, 0.5951], ["O", 0.3523, 0.5378, 0.5915], ["N", 0.6437, 0.1558, 0.412], ["Hf", 0.9461, 0.4546, 0.5415], ["O", 0.5415, 0.2364, 0.4839], ["O", 0.8043, 0.2987, 0.3325], ["O", 0.8139, 0.0334, 0.7229], ["Hf", 0.0047, 0.4866, 0.7703], ["O", 0.6886, 0.4621, 0.7257], ["P", 0.2349, 0.8823, 0.3393], ["O", 0.3366, 0.3281, 0.5163], ["O", 0.9111, 0.8618, 0.7833], ["O", 0.0475, 0.9787, 0.4318], ["O", 0.6434, 0.2977, 0.5884], ["O", 0.8045, 0.861, 0.5081], ["Hf", 0.2563, 0.1257, 0.6691], ["O", 0.2336, 0.7799, 0.5951], ["O", 0.143, 0.9265, 0.6355], ["O", 0.3032, 0.5517, 0.4245], ["O", 0.2768, 0.0386, 0.4828], ["O", 0.2707, 0.2662, 0.757], ["Hf", 0.8371, 0.1363, 0.7983], ["O", 0.1085, 0.5307, 0.5979], ["Hf", 0.8056, 0.6562, 0.7679], ["O", 0.5226, 0.2359, 0.8215], ["N", 0.141, 0.4665, 0.5057], ["O", 0.4189, 0.8495, 0.7671], ["Hf", 0.4387, 0.0103, 0.8164], ["O", 0.4282, 0.4555, 0.3272], ["Hf", 0.5733, 0.156, 0.3312], ["O", 0.9103, 0.0863, 0.3589], ["O", 0.839, 0.7022, 0.4365], ["O", 0.4656, 0.2531, 0.3123], ["O", 0.6446, 0.0717, 0.8209], ["P", 0.6807, 0.2897, 0.4506], ["Hf", 0.257, 0.4252, 0.7184], ["O", 0.9843, 0.6041, 0.4867], ["N", 0.0251, 0.4386, 0.405], ["O", 0.9395, 0.2639, 0.5773], ["O", 0.4553, 0.9195, 0.6694], ["O", 0.9926, 0.1216, 0.8314], ["O", 0.1171, 0.2894, 0.43], ["Hf", 0.5519, 0.6395, 0.6519], ["O", 0.5836, 0.5537, 0.4136], ["O", 0.2175, 0.2247, 0.3104], ["O", 0.1944, 0.5104, 0.7726], ["Hf", 0.8959, 0.2005, 0.6659], ["O", 0.0729, 0.0455, 0.712], ["O", 0.8812, 0.8482, 0.3427], ["O", 0.3927, 0.6734, 0.6911], ["O", 0.7319, 0.2345, 0.6675], ["O", 0.6915, 0.0313, 0.5746], ["O", 0.9184, 0.0439, 0.6263], ["O", 0.0885, 0.153, 0.534], ["O", 0.0322, 0.8416, 0.5342], ["N", 0.8901, 0.5768, 0.594], ["O", 0.1698, 0.9635, 0.3151], ["O", 0.5758, 0.0458, 0.2724], ["Hf", 0.8788, 0.2185, 0.4018], ["O", 0.6154, 0.529, 0.8119], ["Hf", 0.0944, 0.0421, 0.7924], ["Hf", 0.9334, 0.5009, 0.3457], ["O", 0.8491, 0.0826, 0.4618], ["O", 0.901, 0.3418, 0.8349], ["P", 0.1491, 0.4441, 0.4411], ["O", 0.8006, 0.3025, 0.4876], ["N", 0.6682, 0.5282, 0.5084], ["O", 0.3446, 0.2564, 0.3982], ["O", 0.929, 0.2877, 0.7427], ["O", 0.6296, 0.8103, 0.3918], ["N", 0.4554, 0.1857, 0.6998], ["O", 0.7492, 0.7717, 0.6141], ["O", 0.4594, 0.4835, 0.7083], ["Hf", 0.2046, 0.1747, 0.4633], ["Hf", 0.8267, 0.9006, 0.4212], ["Hf", 0.8178, 0.7004, 0.5529], ["O", 0.9349, 0.6065, 0.8012], ["O", 0.3876, 0.9212, 0.887], ["P", 0.3704, 0.7965, 0.7093], ["Hf", 0.491, 0.341, 0.7558], ["O", 0.5995, 0.4964, 0.6176], ["O", 0.0977, 0.5559, 0.2961], ["Hf", 0.0728, 0.7944, 0.4576], ["Hf", 0.171, 0.3468, 0.5808], ["Hf", 0.0306, 0.0362, 0.3106], ["O", 0.948, 0.5064, 0.6922], ["P", 0.2494, 0.6617, 0.277], ["O", 0.1015, 0.3437, 0.6636], ["O", 0.2655, 0.8119, 0.4872], ["Hf", 0.5092, 0.3582, 0.5547], ["Hf", 0.7517, 0.4366, 0.6521], ["H", 0.5574, 0.9599, 0.2552], ["H", 0.8712, 0.7559, 0.3337], ["H", 0.9523, 0.0647, 0.2056], ["H", 0.7395, 0.5581, 0.3053], ["H", 0.4499, 0.8965, 0.9053], ["H", 0.8844, 0.364, 0.8711], ["H", 0.6151, 0.2817, 0.8376], ["H", 0.5944, 0.5401, 0.849]]}, "definitions": "The barrier for holes is the channel's valence edge less the insulator's, and that for electrons is the insulator's conduction edge less the channel's. By our own rule, the glass's valence edge passes over one filled level for every 20 anions, which in oxides usually puts it 0.2 to 0.7 eV under the highest, and with nitrogen can put it further. Its conduction edge passes over up to as many empty levels that are spread over fewer than ten atoms.", "run_times": ["r²SCAN and HSE06 on the channel in our DFT code, 2 runs (3 to 12 atoms): 8 to 30 s each on 16 vCPUs (AMD EPYC, Intel Xeon).", "melt, quench and vibrations of the glass with PET-MAD, 6 runs (105 atoms): 2,264 to 3,047 s each on 4 vCPUs (AMD EPYC).", "r²SCAN relaxation of the glass in our DFT code, 6 runs (105 atoms): 192 to 1,246 s each on 16 vCPUs (AMD EPYC, Intel Xeon).", "levels of the glass in our DFT code, once with HSE06 and twice with dielectric-dependent PBE0, 6 runs (105 atoms): 442 to 782 s each on 16 vCPUs (AMD EPYC).", "melt and quench of the film with PET-MAD, 16 runs (126 atoms): 1,918 to 2,614 s each on 4 vCPUs (AMD EPYC).", "relaxation of the sheet on the film with PET-MAD and D3, 16 runs (162 atoms): 394 to 1,033 s each on 4 vCPUs (AMD EPYC, Intel Xeon).", "r²SCAN+rVV10 relaxation of the stack in our DFT code, 16 runs (162 atoms): 95 to 273 s each on 16 vCPUs (AMD EPYC)."]}